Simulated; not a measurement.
{"formula": "B4C", "space_group": "R-3m", "property": "sound speeds, the Debye temperature, and rough estimates of the thermal conductivity", "method": {"name": "Christoffel's equation for sound, starting from the crystal as relaxed in AM05", "program": "VASP 6.6.1", "run_in": "AM05", "by_quantity": ["Debye temperature, longitudinal speed of sound, transverse speed of sound: AM05, from the elastic constants"], "in_general": "The elastic constants, from strained cells in the ground state's own method, give the speeds and the Debye temperature. Cahill's model gives the conductivity of a glass, and Slack's formula a rough one for the crystal, with no scattering calculated and the anharmonicity guessed from Poisson's ratio. In our test on 51 measured crystals, with r²SCAN's elastic constants, Slack's was typically off by a factor of 2.6, either way. The ground state's own program gives the stresses. Our own scripts fit the elastic constants to them, and apply the published formulas.", "caveats": ["This is the ideal B₁₂(CCC) structure that was first published. Real boron carbide has mostly B₁₁C icosahedra and C–B–C chains, and a model of that is calculated apart."]}, "values": {"longitudinal_sound_speed_of_a_polycrystal_in_km/s": 13.57, "shear_sound_speed_of_a_polycrystal_in_km/s": 8.28, "Debye_mean_of_the_sound_speeds_in_km/s": 9.1, "highest_sound_speed_in_any_direction_in_km/s": 14.46, "lowest_sound_speed_in_any_direction_in_km/s": 7.23, "acoustic_impedance_of_a_polycrystal_in_MRayl": 34.0, "Debye_temperature_from_the_elastic_constants_in_K": 1396, "least_lattice_thermal_conductivity_at_300_K_by_Cahill's_model_in_W/(m_K)": 1.88, "lattice_thermal_conductivity_at_300_K_by_Slack's_formula_in_W/(m_K)": 62.5}, "structure": {"cell": {"a": 5.617, "c": 12.058}, "sites": [["B", "18h", 0.1078, 0.8922, 0.3862], ["B", "18h", 0.1656, 0.8344, 0.1405], ["C", "3a", 0, 0, 0], ["C", "6c", 0, 0, 0.1105]], "relaxed_in": "AM05", "starting_structure": "a calculated one from the Materials Project"}, "notes_on_the_results": {"notes": ["Sound, from the elastic constants by VASP's AM05: in a polycrystal 13.57 km/s lengthwise and 8.28 in shear, from a bulk modulus of 232 GPa, a shear modulus of 172 GPa and a density of 2.51 g/cm³. Its acoustic impedance is 34.0 MRayl.", "The three waves' speeds in km/s are 14.16, 8.85 and 7.23 along a; 14.46, 7.43 and 7.43 along c. Over all directions they range from 7.23 to 14.46.", "Debye temperature: 1396 K, from a mean speed of 9.10 km/s, which is over the single crystal's directions and weights the slowest waves most.", "Cahill's model gives 1.88 W/(m K) at 300 K for the conductivity that its lattice would have as a glass, which is roughly the least that it could have.", "Slack's formula gives 62 W/(m K) at 300 K, for 15 atoms in the primitive cell and a Grüneisen parameter of 1.30, which is only guessed from Poisson's ratio, 0.20. No scattering of phonons was calculated."]}, "run_times": {"this_calculation": ["The learned potential PET-OMat, finite-difference Hessian to precondition DFT's relaxation, 5 runs (15 atoms): 9 to 13 s each on 4 vCPUs (AMD EPYC), summing to 54 s.", "VASP, AM05 relaxation in a fixed cell for the elastic constants, 5 runs (15 atoms, 175 k-points): from 27 s (2 steps) to 91 s (4 steps) on 32 vCPUs (AMD EPYC), summing to 5.5 min.", "Together these used 3.0 vCPU-hours."]}}